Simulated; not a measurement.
{"formula": "SrSc2Zn9", "space_group": "R-3m", "property": "orbital make-up of the electronic states", "method": {"name": "r²SCAN, with Löwdin's projections of the states", "program": "our DFT code", "known_error": "In our tests on 61 crystals, our DFT code and VASP agreed within 0.05 eV on a centre and 1 point on a share nine times in ten, but another choice of orbitals often changes a share by 10 to 60% of itself, and typically moves a centre by 0.1 eV, or by 0.3 for an early metal's d and 0.7 for a metal's p."}, "notes": ["Our DFT code projects the states on free atoms' orbitals, made orthogonal by Löwdin's method, and our own script averages over energy, so counts and shares are approximate.", "A shell's centre is the mean energy of the middle 80% of its filled states, over all its element's atoms, and its marks are the means around their 10% and 90% points. Its count includes its share of the bonds, so a formally empty shell has one too.", "In our tests against measurement (in arXiv:1505.05245 and arXiv:2007.11150), r²SCAN put the d states of Zn and Cd 1.6 to 3.2 eV too high.", "Energies are from the Fermi level, and states are counted down to −17 eV. A shell may have gaps between its marks, so its centre is a mean and needn't be a level. Weight in a distant band can pull a mark far out, and the centre too.", "Densities of states are of both spins, and are converged to about 5%, except beside narrow peaks and in dips. Those at the Fermi level are averaged over about 0.1 eV, so beside a steep edge they take in its tail.", "The empty d shell of Sr is projected on for the shares, and not for the counts.", "The d shells of Sr and Sc are wide enough to take in part of the neighbours' states, so their weight in the filled states and at the Fermi level can be too high."], "caution": "Some of these results are doubtful; see the notes after them.", "values": {"filled_shells": {"Sc 3d": {"electrons_per_atom": 2.1, "centre_eV": -1.44, "lower_mark_eV": -5.2, "upper_mark_eV": -0.2}, "Zn 3d": {"electrons_per_atom": 10.0, "centre_eV": -7.5, "lower_mark_eV": -8.1, "upper_mark_eV": -7.0}}, "states_at_the_fermi_level_per_eV_per_atom": 0.54, "mean_states_per_eV_per_atom_in_ranges_from_the_fermi_level": {"−1.5 to 0 eV": 0.46, "−0.3 to 0 eV": 0.5, "0 to 0.3 eV": 0.59, "0 to 1.5 eV": 0.44}, "shares_at_the_fermi_level_percent": {"Sc 3d": 48, "Sr 4d": 9, "Zn 3d": 2, "the rest": 41}, "states_at_the_fermi_level_per_eV_per_atom_of_its_element": {"Sr 4d": 0.6, "Sc 3d": 1.57, "Zn 3d": 0.011}}, "structure": {"cell": {"a": 5.349, "c": 25.089}, "sites": [["Sr", "3a", 0, 0, 0], ["Sc", "6c", 0, 0, 0.1464], ["Zn", "3b", 0, 0, 0.5], ["Zn", "6c", 0, 0, 0.3354], ["Zn", "18h", 0.1625, 0.8375, 0.2474]], "relaxed_in": "r²SCAN", "starting_structure": "a calculated one from the Alexandria database"}, "ground_state": {"method": "r²SCAN", "program": "our DFT code", "energy_above_hull_meV_per_atom": 28, "magnetic_order": "none"}, "notes_on_the_results": {"notes": ["Within 1.5 eV of the Fermi level the density of states, per eV and atom and averaged over about 0.1 eV, is highest (0.68) at +0.35 eV. It stays above half of that from −1.83 to +0.93 eV, which reaches beyond those 1.5 eV. Within 1.5 eV of the Fermi level it is lowest (0.16) at the upper end of that range.", "The rest of the states lies in shells that aren't named, such as most elements' outer s, or in no orbital, as between the atoms. At the Fermi level it is so large that the named shells are a poor description. Most metals' empty p shells aren't projected on, so their neighbours' counts and shares take in part of that weight."]}, "run_times": {"this_property": ["Our DFT code, r²SCAN single point with density of states, 2 runs (12 atoms, 8×8×8 k-mesh, 15×15×15 k-mesh for the density of states): 37 to 40 s each on 16 vCPUs (AMD EPYC).", "Of these, the runs added for the analysis of the shells (methods run: r²SCAN) used 11 vCPU-minutes.", "Of these, the runs added for the analysis of the Fermi level (methods run: r²SCAN) used 9.9 vCPU-minutes.", "A calculation may also rest on runs that weren't added for it."]}}